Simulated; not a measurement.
{"formula": "Hf3Pd4Bi2Sb2", "space_group": "I-42m", "property": "Mössbauer parameters", "of": {"nucleus": "121Sb"}, "method": {"name": "r²SCAN", "program": "dft", "known_error": "In our tests its isomer shifts missed 16 measured ones by 0.5 mm/s on average, and its quadrupole couplings missed 83 measured ones of various elements, three of them Sb's, by 10% in the median."}, "notes": ["The parameters are for atoms at rest. Velocities are for the γ ray of 37.13 keV. The coupling is eQVzz, for the ground level's tabulated quadrupole moment Q of −543 mb (Stone, IAEA, INDC(NDS)-0833, 2021).", "The isomer shift is against InSb, from the density at the nucleus by a straight line that is fitted to the measured shifts of 16 sites. In our tests that line put InSb itself at +0.47 mm/s, and not at zero. How well it ranks similar crystals hasn't been tested.", "Spin–orbit coupling is left out, which can move the gradients at and beside Hf, Bi and Sb. In our tests it moved some heavy elements' by next to nothing, and Bi's in Bi₂Se₃ by over half.", "The remaining notes are on the crystal's structure and ground state.", "Without spin–orbit coupling, the gap in r²SCAN of a compound of Pb, Bi or Po can be far wider than the real one, as it is in PbTe and Bi₂Te₃."], "values": {"sites": {"Sb": {"isomer_shift_mm_per_s": 1.85, "quadrupole_coupling_mm_per_s": 3.03, "Vzz_1e21_V_per_m2": -6.92, "asymmetry": 0.17, "Vzz_axis": "at right angles to c"}}}, "structure": {"cell": {"a": 6.366, "c": 12.676}, "sites": [["Hf", "2a", 0, 0, 0], ["Hf", "4d", 0, 0.5, 0.25], ["Pd", "8i", 0.2375, 0.2375, 0.1334], ["Bi", "4c", 0, 0.5, 0], ["Sb", "4e", 0, 0, 0.2608]], "relaxed_in": "r²SCAN", "starting_structure": "a calculated one from the Open Quantum Materials Database"}, "ground_state": {"method": "r²SCAN", "program": "dft", "energy_above_hull_meV_per_atom": 0, "magnetic_order": "none"}, "notes_on_the_results": {"notes": ["By Löwdin's projections, Sb's valence shell holds 1.54 s and 3.69 p electrons, of which the p orbital along the axis of Vzz holds 1.28 electrons, and the two across it 1.20 each on average. These counts move charge from anions to cations, so they compare only between sites with like neighbours, and to about 0.03 electron. In our tests an imbalance of under 0.2 electron followed the gradient poorly. In a few test crystals an s electron was worth about −19 mm/s of shift, and a p electron +1."]}, "run_times": {"this_property": ["r²SCAN single point with electric field gradients (11 atoms, 147 k-points): 24 s on 4 vCPUs (AMD EPYC).", "r²SCAN single point (11 atoms, 147 k-points): 32 s on 4 vCPUs (AMD EPYC).", "Together these used 3.7 vCPU-minutes."]}}